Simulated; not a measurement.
{"formula": "Na2SiO3", "space_group": "Cmc2_1", "property": "electric field gradients and quadrupole couplings", "method": {"name": "r²SCAN", "program": "dft", "known_error": "In our tests on 74 crystals, 83 quadrupole couplings of various elements lay typically 10% from the measured ones, and within 25% four times in five, though small ones can be far off."}, "notes": ["The gradients are for atoms at rest. Vzz is the tensor's principal value of largest size. A coupling is the size of eQVzz/h, for the isotope's tabulated quadrupole moment Q (Stone, IAEA, INDC(NDS)-0833, 2021). A site's number counts its element's sites in the structure's order.", "The remaining notes are on the crystal's structure and ground state.", "The gap in r²SCAN is typically 20 to 30% too narrow, by our tests."], "caution": "Some of these results are doubtful; see the notes after them.", "values": {"sites": {"Na": {"Vzz_1e21_V_per_m2": 0.52, "asymmetry": 0.86, "Vzz_axis": "towards a neighbouring O", "isotope": "23Na", "quadrupole_coupling_size_MHz": 1.31, "highest_NQR_line_MHz": 0.733}, "Si": {"Vzz_1e21_V_per_m2": -4.49, "asymmetry": 0.73}, "O1": {"Vzz_1e21_V_per_m2": 7.55, "asymmetry": 0.52, "isotope": "17O", "quadrupole_coupling_size_MHz": 4.67, "highest_NQR_line_MHz": 1.34}, "O2": {"Vzz_1e21_V_per_m2": 4.24, "asymmetry": 0.21, "isotope": "17O", "quadrupole_coupling_size_MHz": 2.63, "highest_NQR_line_MHz": 0.781}}}, "structure": {"cell": {"a": 10.514, "b": 6.064, "c": 4.795}, "sites": [["Na", "8b", 0.1654, 0.1616, 0], ["Si", "4a", 0, 0.3418, 0.4611], ["O", "4a", 0, 0.4138, 0.1223], ["O", "8b", 0.1299, 0.2116, 0.5179]], "relaxed_in": "r²SCAN", "starting_structure": "a measured one from the Crystallography Open Database"}, "ground_state": {"method": "r²SCAN", "program": "dft", "energy_above_hull_meV_per_atom": 0, "magnetic_order": "none"}, "notes_on_the_results": {"notes": ["Where the asymmetry is near 1, Vzz's sign and axis say little."]}, "run_times": {"this_property": ["r²SCAN single point with electric field gradients (12 atoms, 252 k-points): 8 s on 4 vCPUs (AMD EPYC)."]}}